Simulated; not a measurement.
{"formula": "CuInP2Se6", "space_group": "P-31c", "property": "large polarons", "method": {"name": "r²SCAN+rVV10, by Fröhlich's model and Feynman's solution of it, from the band masses, the Born charges and the vibrations at Γ, with the response to a field in r²SCAN", "program": "dft", "known_error": "In our tests on six simple semiconductors and halides, the electrons' coupling lay within 20% of the value that follows from measurements in five (listed by Devreese, arXiv:cond-mat/0004497) and was half of it in CuCl (whose measured phonon we took from memory), and holes, edges of d or f bands and compounds of Pb, Bi or Po weren't tested."}, "notes": ["Spin–orbit coupling is left out. Where an edge is made of the levels of In or Se, other than s levels, it can change that carrier's mass severalfold, and the other values change with the mass.", "Masses are in electron masses, at the polar phonons' energy from each band edge, and α is the Fröhlich coupling. The model leaves out short-range forces, which can trap a carrier whatever its α.", "Here k is in the reciprocal vectors of the cell that is given.", "The remaining notes are on the crystal's structure and ground state.", "A real form can lie above another if it is made at high pressure or temperature. DFT can also misrank two forms, as r²SCAN puts rutile above anatase, and hcp Co above bcc.", "r²SCAN+rVV10 puts Cu's and Ag's filled d levels too high, so such a compound's gap is typically 0.6 to 1.1 eV too narrow, and can close."], "caution": "Some of these results are doubtful; see the notes after them.", "structure": {"cell": {"a": 6.369, "c": 13.322}, "sites": [["Cu", "2c", "1/3", "2/3", 0.25], ["In", "2a", 0, 0, 0.25], ["P", "4f", "1/3", "2/3", 0.6657], ["Se", "12i", 0.0064, 0.3474, 0.1225]], "relaxed_in": "r²SCAN+rVV10", "starting_structure": "a calculated one from the Materials Project"}, "values": {"electron_frohlich_coupling": null, "electron_polaron_binding_meV": null, "electron_polaron_mass_m_e": null, "hole_frohlich_coupling": null, "hole_polaron_binding_meV": null, "hole_polaron_mass_m_e": null, "mean_longitudinal_polar_phonon_meV": null}, "ground_state": {"method": "r²SCAN+rVV10", "program": "dft", "energy_above_hull_meV_per_atom": 13, "magnetic_order": "none"}, "notes_on_the_results": {"notes": ["Those differ slightly, which adds to the error of any difference between the runs, and can by itself fail a check.", "A vibration at Γ is imaginary, at 25i cm⁻¹, so the crystal would distort. That vibration's kinetic energy is 79% Cu and 11% Se.", "ε∞ is 9.05. What follows is for the undistorted crystal, and leaves out any vibration that stays imaginary with the long wave's own field. By the others, 1/ε∞ − 1/ε₀, as a mean over directions, is 0.0619. The longitudinal polar modes that screen most lie between 5 and 24 meV. One mean stands for them only roughly. Of all this, only ε∞ counts as a value.", "Electrons, at Γ: the conductivity mass is 0.19, and α uses ⟨√m⟩² = 0.19. Summed over the polar modes, α is 1.02, and with a mean phonon of 11 meV the length √(ħ/2mω) is 42.7 Å. The polaron is bound by 11.2 meV, and its mass is 0.22. None of these numbers for the electrons counts as a value, since the crystal would distort.", "Holes, at a point near k = (0.12, 0.12, 0.12): the conductivity mass is 1.2, and α uses ⟨√m⟩² = 1.7. Summed over the polar modes, α is 3.03, and with a mean phonon of 11 meV the length √(ħ/2mω) is 14.3 Å. The polaron is bound by 34.8 meV, and its mass is 2.9. With the band's anisotropy, the coupling is taken to add to the polaron's mass as α = 3.76 would in a round band. By direction and band, the masses run from about 0.71 to 15 or more, so one mass stands for them only roughly. None of these numbers for the holes counts as a value, since the crystal would distort, and since in r²SCAN+rVV10 another valley at a point near k = (0.33, 0.33, 0.47), or a flat stretch of the band, lies within 0.05 eV of their edge, and the model leaves that out.", "With so narrow a calculated gap, ε∞ and a light band's mass can be far off, and the polarons' values with them.", "The remaining notes are on the crystal's structure and ground state.", "The crystal lies 13 meV per atom above another structure of this formula, one from our own calculations in space group P31c."]}, "run_times": {"this_property": ["r²SCAN+rVV10 finite-difference Γ-point phonons with their ground state (20 atoms, 108 k-points): 3.3 min on 16 vCPUs (AMD EPYC).", "r²SCAN DFPT permittivity and Born charges with their ground state (20 atoms, 108 k-points, 256-point k-mesh for the density and further k-points of its own for the field's response): 3.4 min on 16 vCPUs (AMD EPYC).", "r²SCAN+rVV10 finite-difference Γ-point phonons with their ground state (20 atoms, 500 k-points): 24 min on 16 vCPUs (AMD EPYC).", "r²SCAN+rVV10 single point with band energies, 5 runs (20 atoms, 75 k-points): from 6 s (bands at 6 k-points) to 74 s (bands at 197 k-points) on 16 vCPUs (Intel Xeon), summing to 2.2 min.", "r²SCAN+rVV10 single point with band energies (20 atoms, 75 k-points, bands at 1 k-point): 17 s on 4 vCPUs (Intel Xeon).", "Together these used 8.8 vCPU-hours."]}}